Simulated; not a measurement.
{"formula": "RbPH", "space_group": "P1", "property": "electric field gradients and quadrupole couplings", "method": {"name": "r²SCAN+rVV10", "program": "dft", "known_error": "In our tests on 74 crystals, 83 quadrupole couplings of various elements lay typically 10% from the measured ones, and within 25% four times in five, though small ones can be far off."}, "notes": ["The gradients are for atoms at rest. Vzz is the tensor's principal value of largest size. A coupling is the size of eQVzz/h, for the isotope's tabulated quadrupole moment Q (Stone, IAEA, INDC(NDS)-0833, 2021). A site's number counts its element's sites in the structure's order.", "Our tests had no ²H.", "The remaining notes are on the crystal's structure and ground state.", "The gap in r²SCAN+rVV10 is typically 20 to 30% too narrow, by our tests."], "caution": "Some of these results are doubtful; see the notes after them.", "values": {"sites": {"Rb1": {"Vzz_1e21_V_per_m2": -1.55, "asymmetry": 0.9, "Vzz_axis": "at 37° to the line to its nearest atom, an H", "isotope": "87Rb", "quadrupole_coupling_size_MHz": 5.02, "highest_NQR_line_MHz": 2.83}, "Rb2": {"Vzz_1e21_V_per_m2": -2.33, "asymmetry": 0.59, "Vzz_axis": "at 68° to the line to its nearest atom, an H", "isotope": "87Rb", "quadrupole_coupling_size_MHz": 7.51, "highest_NQR_line_MHz": 3.97}, "P1": {"Vzz_1e21_V_per_m2": -12.8, "asymmetry": 0.7}, "P2": {"Vzz_1e21_V_per_m2": -12.8, "asymmetry": 0.69}, "H1": {"Vzz_1e21_V_per_m2": 1.61, "asymmetry": 0.17, "isotope": "2H", "quadrupole_coupling_size_MHz": 0.111, "highest_NQR_line_MHz": 0.088}, "H2": {"Vzz_1e21_V_per_m2": 1.54, "asymmetry": 0.16, "isotope": "2H", "quadrupole_coupling_size_MHz": 0.107, "highest_NQR_line_MHz": 0.084}}}, "structure": {"cell": {"a": 5.199, "b": 6.235, "c": 6.138, "alpha": 88.7, "beta": 68.26, "gamma": 65.68}, "sites": [["Rb", "1a", 0, 0, 0], ["Rb", "1a", 0.0417, 0.502, 0.4567], ["P", "1a", 0.3843, 0.8814, 0.3725], ["P", "1a", 0.6851, 0.6126, 0.0565], ["H", "1a", 0.3984, 0.738, 0.5597], ["H", "1a", 0.4841, 0.5311, 0.0072]], "relaxed_in": "r²SCAN+rVV10", "starting_structure": "a calculated one from the Alexandria database"}, "ground_state": {"method": "r²SCAN+rVV10", "program": "dft", "energy_above_hull_meV_per_atom": 23, "magnetic_order": "none"}, "notes_on_the_results": {"notes": ["Where the asymmetry is near 1, Vzz's sign and axis say little."]}, "run_times": {"this_property": ["r²SCAN+rVV10 single point with electric field gradients (6 atoms, 245 k-points): 9 s on 16 vCPUs (AMD EPYC)."]}}